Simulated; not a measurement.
{"series": "B crossing amorphous Ti–Si–N with 43 to 50% N", "what_changes": "the share of Si", "about": "These values are gathered from the members' own records, and the series may have further members that aren't given here. A pair of members is compared in the methods that have both. The methods disagree on it if two put it in opposite orders, each by more than any stated margin, and it's otherwise too close to tell if one is within that margin. Signs are counted likewise. A percentage is null where the mean size is within the margin. Agreement between methods doesn't show that they're right.", "quantities": [{"quantity": "the solution energy at a cell's lowest site, from the element's gas (or diamond, or α-boron), in eV", "methods_and_checks": ["Plane-wave PAW DFT in VASP 6.6.1, as means over periodic cells of 100 to 120 atoms that learned potentials quenched. The learned potential PET-MAD-S 1.6 mapped the guest's sites and hops. r²SCAN chose among them, and relaxed the lowest site and the highest saddle. PBEsol and RPBE are single points on those structures, scaled to their own volumes of the host, and may themselves prefer others. No value includes vibrations, and the search can miss a lower site or chain. Between the cells of one glass, the activation energy of diffusion has a standard deviation of about 15%. The solution energy's is 0.06 eV for H in alloys and 0.2 eV in nitrides and carbides (of a typical 0.4 eV), 0.2 to 0.3 eV for N, O and F (about 10%), 0.3 to 0.4 eV for B, C and Cl (35 to 50%), and 0.2, 0.45 and 0.7 eV for He, S and Ar (about 20%). Br's is 0.7 eV, as large as its typical value. A smaller difference between two hosts may be chance. This sort of case hasn't been checked against measurements. For H in metallic glasses, the same calculation mostly gave barriers that were too high, by 30 to 80%, and too low a D."], "members": [{"member": "amorphous TiN", "note": "Its record lists doubts.", "r²SCAN": -0.28, "PBEsol": -0.33, "RPBE": -0.1}, {"member": "amorphous Ti₄₂Si₈N₅₀", "note": "Its record lists doubts.", "r²SCAN": -0.94, "PBEsol": -1.04, "RPBE": -0.85}, {"member": "amorphous Ti₃₅Si₂₂N₄₃", "note": "Its record lists doubts.", "r²SCAN": -0.29, "PBEsol": -0.15, "RPBE": -0.12}], "agreement": {"margin": 0.05, "all methods": {"on_each_member's_sign": {"agree": 3, "disagree": 0}, "on_each_pair's_order": {"agree": 2, "disagree": 0, "too_close_to_tell": 1}}, "PBEsol against r²SCAN": {"on_each_member's_sign": {"agree": 3, "disagree": 0}, "on_each_pair's_order": {"agree": 2, "disagree": 0, "too_close_to_tell": 1}, "mean_difference": -0.00333, "mean_absolute_difference_as_percent_of_the_mean_size": 19.2, "mean_absolute_difference_in_changes_between_members_as_percent_of_their_mean_size": 36.4}, "RPBE against r²SCAN": {"on_each_member's_sign": {"agree": 3, "disagree": 0}, "on_each_pair's_order": {"agree": 2, "disagree": 0, "too_close_to_tell": 1}, "mean_difference": 0.147, "mean_absolute_difference_as_percent_of_the_mean_size": 29.1, "mean_absolute_difference_in_changes_between_members_as_percent_of_their_mean_size": 13.6}}}, {"quantity": "the activation energy of permeation: the highest saddle on the lowest endless chain, from the element's gas (or diamond, or α-boron), in eV", "methods_and_checks": ["Plane-wave PAW DFT in VASP 6.6.1, as means over periodic cells of 100 to 120 atoms that learned potentials quenched. The learned potential PET-MAD-S 1.6 mapped the guest's sites and hops. r²SCAN chose among them, and relaxed the lowest site and the highest saddle. PBEsol and RPBE are single points on those structures, scaled to their own volumes of the host, and may themselves prefer others. No value includes vibrations, and the search can miss a lower site or chain. Between the cells of one glass, the activation energy of diffusion has a standard deviation of about 15%. The solution energy's is 0.06 eV for H in alloys and 0.2 eV in nitrides and carbides (of a typical 0.4 eV), 0.2 to 0.3 eV for N, O and F (about 10%), 0.3 to 0.4 eV for B, C and Cl (35 to 50%), and 0.2, 0.45 and 0.7 eV for He, S and Ar (about 20%). Br's is 0.7 eV, as large as its typical value. A smaller difference between two hosts may be chance. This sort of case hasn't been checked against measurements. For H in metallic glasses, the same calculation mostly gave barriers that were too high, by 30 to 80%, and too low a D."], "members": [{"member": "amorphous TiN", "note": "Its record lists doubts.", "r²SCAN": 2.35, "PBEsol": 2.13, "RPBE": 2.22}, {"member": "amorphous Ti₄₂Si₈N₅₀", "note": "Its record lists doubts.", "r²SCAN": 2.22, "PBEsol": 1.89, "RPBE": 2.02}, {"member": "amorphous Ti₃₅Si₂₂N₄₃", "note": "Its record lists doubts.", "r²SCAN": 2.05, "PBEsol": 1.87, "RPBE": 1.93}], "agreement": {"margin": 0.05, "all methods": {"on_each_member's_sign": {"agree": 3, "disagree": 0}, "on_each_pair's_order": {"agree": 2, "disagree": 0, "too_close_to_tell": 1}}, "PBEsol against r²SCAN": {"on_each_member's_sign": {"agree": 3, "disagree": 0}, "on_each_pair's_order": {"agree": 2, "disagree": 0, "too_close_to_tell": 1}, "mean_difference": -0.243, "mean_absolute_difference_as_percent_of_the_mean_size": 11.0, "mean_absolute_difference_in_changes_between_members_as_percent_of_their_mean_size": 50.0}, "RPBE against r²SCAN": {"on_each_member's_sign": {"agree": 3, "disagree": 0}, "on_each_pair's_order": {"agree": 3, "disagree": 0}, "mean_difference": -0.15, "mean_absolute_difference_as_percent_of_the_mean_size": 6.8, "mean_absolute_difference_in_changes_between_members_as_percent_of_their_mean_size": 26.7}}}, {"quantity": "the activation energy of diffusion: the highest saddle on the lowest endless chain, over the lowest site, in eV", "methods_and_checks": ["Plane-wave PAW DFT in VASP 6.6.1, as means over periodic cells of 100 to 120 atoms that learned potentials quenched. The learned potential PET-MAD-S 1.6 mapped the guest's sites and hops. r²SCAN chose among them, and relaxed the lowest site and the highest saddle. PBEsol and RPBE are single points on those structures, scaled to their own volumes of the host, and may themselves prefer others. No value includes vibrations, and the search can miss a lower site or chain. Between the cells of one glass, the activation energy of diffusion has a standard deviation of about 15%. The solution energy's is 0.06 eV for H in alloys and 0.2 eV in nitrides and carbides (of a typical 0.4 eV), 0.2 to 0.3 eV for N, O and F (about 10%), 0.3 to 0.4 eV for B, C and Cl (35 to 50%), and 0.2, 0.45 and 0.7 eV for He, S and Ar (about 20%). Br's is 0.7 eV, as large as its typical value. A smaller difference between two hosts may be chance. This sort of case hasn't been checked against measurements. For H in metallic glasses, the same calculation mostly gave barriers that were too high, by 30 to 80%, and too low a D."], "members": [{"member": "amorphous TiN", "note": "Its record lists doubts.", "r²SCAN": 2.63, "PBEsol": 2.46, "RPBE": 2.32}, {"member": "amorphous Ti₄₂Si₈N₅₀", "note": "Its record lists doubts.", "r²SCAN": 3.16, "PBEsol": 2.94, "RPBE": 2.88}, {"member": "amorphous Ti₃₅Si₂₂N₄₃", "note": "Its record lists doubts.", "r²SCAN": 2.34, "PBEsol": 2.02, "RPBE": 2.04}], "agreement": {"margin": 0.05, "all methods": {"on_each_member's_sign": {"agree": 3, "disagree": 0}, "on_each_pair's_order": {"agree": 3, "disagree": 0}}, "PBEsol against r²SCAN": {"on_each_member's_sign": {"agree": 3, "disagree": 0}, "on_each_pair's_order": {"agree": 3, "disagree": 0}, "mean_difference": -0.237, "mean_absolute_difference_as_percent_of_the_mean_size": 8.7, "mean_absolute_difference_in_changes_between_members_as_percent_of_their_mean_size": 18.3}, "RPBE against r²SCAN": {"on_each_member's_sign": {"agree": 3, "disagree": 0}, "on_each_pair's_order": {"agree": 3, "disagree": 0}, "mean_difference": -0.297, "mean_absolute_difference_as_percent_of_the_mean_size": 10.9, "mean_absolute_difference_in_changes_between_members_as_percent_of_their_mean_size": 3.7}}}]}